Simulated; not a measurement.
{"formula": "SrIn2Te2Se2", "space_group": "Cccm", "property": "electronic permittivity and Born charges", "method": {"name": "HSE06 perturbation theory, with the ions held, on the structure from r²SCAN+rVV10", "program": "dft", "known_error": "In our tests of HSE06 on 19 crystals without moments, the electronic permittivity was typically 2% from the measured one, and at worst 35% too low."}, "notes": ["The indices and the reflectance, at normal incidence, hold well below the gap and above the vibrations, and the polarisability is by Clausius and Mossotti's relation. A single permittivity is a mean over directions, and the single index and the reflectance follow from the mean electronic permittivity. The principal indices are listed lowest first, and the birefringence is their spread.", "Tensors have x along a and y in the plane of a and b, and a Born tensor is that of the atom at its site's listed position, with a row for each direction of the field.", "The structure's stability wasn't tested in HSE06.", "The values leave out spin–orbit coupling.", "The remaining notes are on the crystal's structure and ground state.", "The gap in r²SCAN+rVV10 is typically 20 to 30% too narrow, by our tests."], "caution": "Some of these results are doubtful; see the notes after them.", "values": {"electronic_permittivity": 6.76, "refractive_index": 2.6, "principal_refractive_indices": [2.329, 2.594, 2.851], "birefringence": 0.522, "reflectance_below_the_gap": 0.198, "electronic_polarisability_Å3_per_formula_unit": 35.9, "electronic_permittivity_tensor": [[8.13, 0, 0], [0, 6.73, 0], [0, 0, 5.42]], "born_charges_e": [{"site": "Sr", "mean": 2.66, "tensor": [[2.07, 0, 0], [0, 2.83, 0], [0, 0, 3.08]]}, {"site": "In", "mean": 2.87, "tensor": [[3.79, -0.27, 0], [0.07, 2.77, 0], [0, 0, 2.04]]}, {"site": "Te", "mean": -1.93, "tensor": [[-2.1, 0.21, 0], [0.22, -2.25, 0], [0, 0, -1.44]]}, {"site": "Se", "mean": -2.27, "tensor": [[-2.72, -0.37, 0], [-0.38, -1.95, 0], [0, 0, -2.13]]}]}, "structure": {"cell": {"a": 6.984, "b": 11.494, "c": 11.385}, "sites": [["Sr", "4a", 0, 0, 0.25], ["In", "8l", 0.0122, 0.263, 0], ["Te", "8l", 0.2348, 0.9342, 0], ["Se", "8k", 0.25, 0.25, 0.1774]], "relaxed_in": "r²SCAN+rVV10", "starting_structure": "a calculated one, made by putting other elements into a structure from the Materials Project or the Crystallography Open Database and relaxing it with the learned potential PET-OMat"}, "ground_state": {"method": "r²SCAN+rVV10", "program": "dft", "energy_above_hull_meV_per_atom": 40, "magnetic_order": "none"}, "notes_on_the_results": {"notes": ["Those differ slightly, which adds to the error of any difference between the runs, and can by itself fail a check.", "The field's first k-mesh was too coarse, so HSE06's response is from a finer one."]}, "run_times": {"this_property": ["HSE06 single point (14 atoms, 16 k-points): 51 s on 16 vCPUs (Intel Xeon).", "HSE06 DFPT permittivity and Born charges with their ground state (14 atoms, 16 k-points): 15 min on 32 vCPUs (Intel Xeon).", "r²SCAN DFPT permittivity and Born charges with their ground state (14 atoms, 16 k-points): 3.1 min on 16 vCPUs (Intel Xeon).", "r²SCAN DFPT permittivity and Born charges with their ground state (14 atoms, 32 k-points, 108-point k-mesh for the density and further k-points of its own for the field's response): 7.8 min on 4 vCPUs (Intel Xeon Platinum 8259CL).", "HSE06 DFPT permittivity and Born charges with their ground state (14 atoms, 63 k-points, further k-points of its own for the field's response): 7.6 min on 32 vCPUs (Intel Xeon).", "Together these used 14 vCPU-hours."]}}